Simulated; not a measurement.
{"step": "Ni(Me-amd)2* + H* → Ni(Me-amd)* + HMe-amd*", "abbreviations": {"HMe-amd": "N,N'-dimethylacetamidine, C4H10N2", "Me-amd": "N,N'-dimethylacetamidinate, C4H9N2"}, "face": "NiSi(111)", "about": "Part of a network of reactions for the thermal atomic layer deposition of NiSi on itself. The slab was cut from the crystal at rev-vdW-DF2's lattice (a = 5.156, b = 3.364, c = 5.600 Å), and is 8.2 Å thick, with its lowest 57% of atoms held and Ni and Si outermost. In rev-vdW-DF2 it had the lowest surface energy, by only 1 to 3%, of 39 endings of 9 low-index faces that aren't polar, each in its smallest cell, at chemical potentials midway between those of the film's equilibria with its two neighbouring solids. In rev-vdW-DF2's tests of this slab with Cl, CO and an adatom, a finer k-mesh than the energies' moved an energy of adsorption by up to 0.01 eV (0.8%), a wider cell (where the site was the same) by 0.009 eV (0.7%), and more held layers by 0.03 eV (2.3%), where the percentages are of those energies' mean size.", "method": "Plane-wave PAW DFT in our DFT code. rev-vdW-DF2 made the structures and vibrations, from starts that learned potentials proposed, and r²SCAN+rVV10, optB88-vdW and RPBE are single points on those structures. optB88-vdW is close kin to rev-vdW-DF2, so their agreement shows little, and RPBE has no dispersion, so it binds large fragments too weakly. A star marks what is adsorbed. Each fragment is alone in its cell on a clean face, where a film that grows is crowded and rough. Energies are electronic, with no zero-point energy unless they say so. The slab is Ni56Si64, with its lowest 68 atoms held, in a cell of 1.54 nm² by 27.5 Å, with a dipole correction. Its k-mesh is 2×2 shifted for structures and 3×3 shifted for energies, which are extrapolated from a Gaussian smearing of 0.2 eV. Each energy had a search for lower electronic states. rev-vdW-DF2's also tested for a magnet, and the other methods have spin only where it found one. Wavenumbers are with the slab held still, so by the reduced mass the stretch of a bond to one of its atoms is too low, by up to about half where that atom is much the lighter. Reactants and products are each at their lowest found, and apart, from runs that aren't among those timed here. For a metal complex that any cycle doses, a whole silane, H2, O2, O3 and N2O, that is only among the forms in which it lands from the gas. Atoms count as bonded within 1.22 times the sum of their covalent radii plus 0.1 Å, and hollows of different stacking aren't told apart.", "search": "The learned potential PET-MAD began 32 scans, and refined the lowest, which it also tried at 24 other places. Another learned potential climbed from 32 copies of the lowest tops. DFT tried 3 of the lowest paths, and a lower one may exist. Moves between sites and conformers are taken to be faster than the step. One calculator jumped between all these structures, which is the likely cause of any warning on its trajectory's energy.", "known_errors": ["Against 15 barriers of small molecules on Ru, Rh, Ir and NiAl, derived from measurements (three are those of functionals that match molecular beams, one of them RPBE), the mean absolute error was 0.41 eV (46% of the mean size) in rev-vdW-DF2, 0.50 (55%) in r²SCAN+rVV10, 0.35 (39%) in optB88-vdW and 0.16 (18%) in RPBE. On average rev-vdW-DF2 put the 7 from the gas 0.56 eV (77%) too low, the 5 splittings on the surface 0.29 eV (31%) too low and the 3 recombinations 0.28 eV (22%) too high. In rev-vdW-DF2, 29 differences between them of over 0.2 eV (0.87 on average) were 58% off, and 86% had the right sign. So rev-vdW-DF2 missed our pass mark (0.2 eV and 25%, with differences under 50% off and 85% right in sign). RPBE met it. Trends between faces are barely tested. No measured case had a halogen, a precursor or a large ligand, or was on Mo or a silicide.", "In all 26 whole reactions that were checked against tabulated enthalpies (of metal halides, carbonyls and RuO₄), all four methods put the way from the gaseous precursor to the film too far uphill, by a mean 1.6 to 1.9 eV a molecule (47% to 57% of the mean size). Their spread doesn't show this error, and how it's shared among the steps is unknown.", "A random 162 steps were searched again on PET-MAD alone, about three times as hard and from another seed. In rev-vdW-DF2 its top was over 0.1 eV lower (about 14% of a typical barrier) in 24, and that much higher in 11. Only 10 of the lower ones were converged saddles that lead to the products, and those were at most 0.5 eV lower.", "As a test of the program alone, VASP made r²SCAN+rVV10 single points on the same structures for 1099 steps of smaller fragments without spin. Its barriers differed from our DFT code's by a mean 0.004 eV (0.6% of their mean size), and by at most 0.03."], "outcome": "The top is a saddle that was converged on DFT's forces, with a negative curvature along its mode. DFT relaxations from its two sides gave the structures before and after it. Those could stop at 0.05 eV/Å, so either may be a shelf and no true minimum.", "top_above_the_reactants_eV": {"rev-vdW-DF2": 1.67, "r²SCAN+rVV10": 1.92, "optB88-vdW": 1.73, "RPBE": 1.53, "range": "0.39 eV, 23% of their mean size (0.25 eV without RPBE)"}, "reaction_energy_eV": {"rev-vdW-DF2": -0.93, "r²SCAN+rVV10": -0.96, "optB88-vdW": -0.79, "RPBE": -1.16, "range": "0.37 eV, 39% of their mean size (0.17 eV without RPBE)", "signs": "agree"}, "rates": {"about": "By transition-state theory, at kT/h over the highest in free energy of the top and the two sides, with no tunnelling, diffusion or count of equivalent paths. Where two fragments meet, a constant is per site, and is to be multiplied by both coverages. The adsorbate's atoms vibrate harmonically on a rigid slab, with imaginary modes and those under 50 cm⁻¹ raised to that, which understates the entropy of what is loosely bound.", "°C": [200, 300, 400], "forward": {"rev-vdW-DF2_zero_point_change_to_the_top_eV": -0.07, "rev-vdW-DF2_prefactor_over_the_top_at_300_°C_per_s": "8.2e+13", "log10_rate_constant_per_s": {"rev-vdW-DF2": [-3.1, -0.1, 2.0], "r²SCAN+rVV10": [-5.8, -2.3, 0.1], "optB88-vdW": [-3.8, -0.6, 1.6], "RPBE": [-1.6, 1.1, 3.1], "range": [4.2, 3.4, 3.0], "range_without_RPBE": [2.7, 2.2, 1.9]}}, "backward": {"rev-vdW-DF2_zero_point_change_to_the_top_eV": -0.19, "rev-vdW-DF2_prefactor_over_the_top_at_300_°C_per_s": "1.1e+14", "log10_rate_constant_per_s": {"rev-vdW-DF2": [-11.8, -7.2, -4.0], "r²SCAN+rVV10": [-14.8, -9.7, -6.1], "optB88-vdW": [-10.9, -6.5, -3.4], "RPBE": [-12.7, -7.9, -4.6], "range": [3.9, 3.2, 2.7], "range_without_RPBE": [3.9, 3.2, 2.7]}}}, "in_rev-vdW-DF2": {"apart": {"Ni(Me-amd)2*": "Ni to 3 Si; N to 1 Si (×2)", "H*": "H to 1 Si", "Ni(Me-amd)*": "Ni to 3 Ni and 3 Si; N to 1 Si", "HMe-amd*": "N to 1 Si (×2); C to 1 Si"}, "along_the_path": {"before": {"eV_against_the_top_on_the_structures_mesh": -1.5, "parting_Ni1–N21_Å": 2.27, "forming_N21–H32_Å": 3.14, "bonded": "Ni to 2 Ni and 3 Si; N to 1 Si (×2); N to 1 Ni; H to 1 Si"}, "top": {"eV_against_the_top_on_the_structures_mesh": 0.0, "parting_Ni1–N21_Å": 3.06, "forming_N21–H32_Å": 1.31, "bonded": "Ni to 2 Ni and 3 Si; N to 1 Si (×2); N to 1 Ni; H to 1 Si"}, "after": {"eV_against_the_top_on_the_structures_mesh": -0.19, "parting_Ni1–N21_Å": 3.13, "forming_N21–H32_Å": 1.06, "bonded": "Ni to 2 Ni and 3 Si; N to 1 Si (×2); N to 1 Ni"}}, "at_the_top": {"bonds_to_the_slab_Å": {"Ni1–Si(s)": [2.13, 2.23, 2.27], "Ni1–Ni(s)": [2.46, 2.64], "N12–Si(s)": [1.86], "N21–Si(s)": [1.99], "N27–Ni(s)": [2.01], "H32–Si(s)": [1.83]}, "own_bonds_Å": {"Ni1–N6": 1.91, "C2–N6": 1.46, "N6–C7": 1.32, "C7–C8": 1.5, "C7–N12": 1.36, "N12–C13": 1.46, "C17–N21": 1.48, "N21–C22": 1.41, "C22–C23": 1.5, "C22–N27": 1.31, "N27–C28": 1.47, "N21–H32": 1.31}, "bader_charge_e": -1.33, "bader_charges_e": {"Ni1": -0.3, "C2": 0.33, "N6": -1.11, "C7": 1.01, "C8": 0.02, "N12": -1.37, "C13": 0.33, "C17": 0.29, "N21": -1.2, "C22": 0.95, "C23": 0.02, "N27": -1.08, "C28": 0.32}, "work_function_eV": {"clean": 4.92, "with_it": 3.21}, "d_band_centre_of_the_bonded_atoms_when_clean_eV": -2.11, "largest_move_of_a_slab_atom_Å": 0.45, "wavenumbers_cm-1": "1277i 35 50 53 54 81 95 101 119 126 133 152 157 170 179 193 207 218 233 243 252 261 283 294 308 338 381 385 392 393 524 533 559 566 603 633 787 820 943 964 989 999 1006 1028 1029 1066 1076 1085 1091 1102 1110 1126 1138 1155 1164 1166 1272 1345 1352 1366 1374 1384 1395 1407 1410 1411 1419 1425 1429 1436 1438 1442 1444 1454 1456 1458 1527 1542 2897 2905 2906 2939 2946 2948 2952 2965 2969 3003 3012 3014 3015 3026 3037 3041 3048 3069", "structure_Å": "Ni1 0.00 0.00 0.76; C2 -0.24 1.69 3.17; H3 -0.46 1.37 4.20; H4 0.25 2.67 3.19; H5 -1.19 1.83 2.63; N6 0.56 0.70 2.45; C7 1.77 0.39 2.89; C8 2.32 0.91 4.19; H9 1.77 1.79 4.53; H10 3.37 1.18 4.08; H11 2.25 0.14 4.97; N12 2.56 -0.40 2.12; C13 3.79 -0.94 2.69; H14 3.62 -1.36 3.69; H15 4.16 -1.74 2.04; H16 4.60 -0.18 2.75; C17 -2.90 -1.02 2.59; H18 -2.33 -0.11 2.81; H19 -3.28 -1.47 3.53; H20 -3.77 -0.77 1.97; N21 -2.07 -1.98 1.83; C22 -1.03 -2.61 2.54; C23 -1.37 -3.13 3.91; H24 -2.43 -3.41 3.96; H25 -0.77 -4.02 4.15; H26 -1.18 -2.38 4.69; N27 0.13 -2.79 1.96; C28 1.17 -3.49 2.71; H29 1.28 -3.11 3.74; H30 0.97 -4.58 2.75; H31 2.13 -3.36 2.18; H32 -2.98 -2.85 1.45; Ni(s) 0.20 -0.22 -1.68; Si(s) -0.94 1.51 -0.42; Si(s) -1.56 -1.46 -0.02; Ni(s) 0.55 -2.47 0.02; Si(s) 2.11 -0.58 0.33; Si(s) -3.97 -3.58 0.10"}}, "notes": ["Whatever has over nine atoms other than H is in a wider cell than the rest. Each energy is taken against its own cell's clean slab."], "run_times": ["a search for a fragment's poses with the learned potential PET-MAD (151 atoms): 2,340 s on 16 vCPUs (Intel Xeon).", "a search for a step's saddles with the learned potential PET-MAD (152 atoms): 4,085 s on 16 vCPUs (AMD EPYC).", "rev-vdW-DF2 search for a saddle and its ends in our DFT code, with the learned potential PET-MAD choosing the steps, 3 runs (152 atoms): 517 to 2,622 s each on 16 vCPUs (AMD EPYC, Intel Xeon).", "rev-vdW-DF2 relaxation of a slab in our DFT code (120 atoms): 55 s on 16 vCPUs (AMD EPYC).", "rev-vdW-DF2 single point on a slab in our DFT code, with a search for lower electronic states, 3 runs (120 to 152 atoms): 36 to 900 s each on 16 vCPUs (AMD EPYC, Intel Xeon).", "r²SCAN+rVV10 single point on a slab in our DFT code, with a search for lower electronic states, 2 runs (120 to 152 atoms): 214 to 306 s each on 16 vCPUs (AMD EPYC).", "optB88-vdW single point on a slab in our DFT code, with a search for lower electronic states, 2 runs (120 to 152 atoms): 69 to 254 s each on 16 vCPUs (AMD EPYC).", "RPBE single point on a slab in our DFT code, with a search for lower electronic states, 2 runs (120 to 152 atoms): 54 to 88 s each on 16 vCPUs (AMD EPYC).", "searches for saddles and their ends with a learned potential, and not DFT (152 atoms): 29 s on one shared H100.", "rev-vdW-DF2 force constants of an adsorbate by finite differences in our DFT code, 6 runs (152 atoms): 858 to 1,550 s each on 16 vCPUs (AMD EPYC, Intel Xeon)."]}